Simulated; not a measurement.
{"formula": "Ho(C2O4)F·4H2O", "space_group": "C2/c", "property": "phonon spectrum", "method": {"name": "harmonic phonons by finite displacements in r²SCAN+rVV10", "program": "Our DFT code for the forces and phonopy 4.13 for the interpolation, with our own scripts for the force constants and sums", "known_error": "In our tests of r²SCAN, 11 of 136 crystals with a measured structure had an imaginary mode, and in 7 crystals whose lowest mode was at 20i to 73i cm⁻¹, VASP's lay within 9 cm⁻¹ of it."}, "notes": ["The force constants are from frozen waves at 6 distinct wavevectors, on a superlattice that is at least 16 Å across.", "The LO–TO splitting is from Born charges and ε∞ found by perturbation theory in our DFT code with r²SCAN.", "The optical frequencies at Γ are without the shift of the longitudinal modes.", "The zone's boundary is listed only where a wave doubles the cell.", "The dispersion's lines are in the reciprocal axes of the conventional cell, and run from Γ up to the wave that doubles the primitive cell. A point with * is interpolated, which is least sure for the lowest branches, and can make a real mode imaginary. At ζ = 0 the longitudinal modes have their shift for that direction. Only the lowest and the highest modes are listed, and … stands for the rest.", "A negative frequency is an imaginary one.", "Wavevectors q are in the reciprocal axes of the conventional cell. After ≡ comes the shortest equivalent one.", "Our tests of these vibrations against measurement had no crystal with a partly filled 4f shell in the core.", "The remaining notes are on the crystal's structure and ground state.", "Ho is calculated as trivalent, with its 4f electrons held in the core, so their moment and levels are left out. Its PAW file is pslibrary's, regenerated with an added f projector that was set by agreement with VASP.", "The gap in r²SCAN+rVV10 is usually too narrow, but the 4f levels that are left out, above all Pr's and Tb's, can really lie inside a wide gap, and make the real one narrower still."], "caution": "Some of these results are doubtful; see the notes after them.", "structure": {"cell": {"a": 12.103, "b": 11.33, "c": 8.167, "beta": 132.26}, "sites": [["Ho", "4e", 0, 0.0629, 0.25], ["H", "8f", 0.0214, 0.3169, 0.9905], ["H", "8f", 0.1142, 0.245, 0.9626], ["H", "8f", 0.2183, 0.0905, 0.1191], ["H", "8f", 0.2322, 0.3982, 0.0186], ["C", "8f", 0.2148, 0.2783, 0.5416], ["O", "8f", 0.1079, 0.3228, 1.0054], ["O", "8f", 0.1012, 0.2291, 0.4862], ["O", "8f", 0.1827, 0.0856, 0.9705], ["O", "8f", 0.2229, 0.1304, 0.3431], ["F", "4a", 0, 0, 0]], "relaxed_in": "r²SCAN+rVV10", "starting_structure": "a calculated one from the Materials Project"}, "values": {"has_imaginary_modes": true, "most_imaginary_frequency_cm-1": -79, "most_imaginary_at": "q = (1, 0, 0) ≡ (0, 1, 0)", "highest_frequency_cm-1": 3679, "optical_frequencies_at_gamma_cm-1": [-75, -58, 33, 57, 58, 98, 107, 108, 116, 122, 128, 131, 132, 135, 150, 150, 156, 160, 161, 162, 165, 174, 177, 186, 189, 198, 199, 206, 208, 210, 216, 232, 245, 252, 254, 254, 259, 264, 290, 298, 300, 341, 341, 359, 374, 392, 398, 413, 416, 422, 432, 443, 445, 453, 457, 471, 474, 499, 501, 514, 517, 518, 530, 563, 601, 606, 606, 689, 695, 709, 709, 787, 791, 830, 835, 841, 855, 857, 864, 916, 916, 925, 927, 946, 958, 1358, 1358, 1478, 1479, 1609, 1619, 1619, 1620, 1641, 1643, 1652, 1659, 1680, 1702, 1707, 1712, 3269, 3271, 3286, 3299, 3464, 3470, 3471, 3480, 3612, 3616, 3620, 3627, 3657, 3658, 3660, 3662], "highest_longitudinal_frequency_at_gamma_cm-1": 3679, "frequencies_at_zone_boundary_cm-1": {"q = (1, 0, 0) ≡ (0, 1, 0)": [-79, -50, 39, 56, 57, 64, 72, 72, 96, 103, 103, 108, 109, 113, 132, 133, 137, 137, 138, 150, 157, 157, 167, 168, 171, 176, 193, 199, 202, 202, 213, 218, 220, 220, 229, 231, 256, 263, 265, 270, 275, 285, 285, 299, 334, 344, 361, 374, 400, 401, 409, 415, 417, 420, 426, 456, 461, 465, 476, 489, 501, 506, 515, 516, 519, 546, 565, 607, 608, 612, 689, 695, 714, 714, 787, 797, 819, 838, 846, 853, 862, 865, 915, 919, 924, 928, 942, 969, 1358, 1360, 1478, 1479, 1610, 1619, 1622, 1623, 1638, 1646, 1655, 1662, 1675, 1695, 1710, 1742, 3266, 3277, 3291, 3306, 3464, 3469, 3472, 3486, 3611, 3615, 3620, 3628, 3658, 3662, 3665, 3668], "q = (1/2, 1/2, 0)": [-65, -48, 16, 30, 43, 55, 75, 75, 82, 85, 99, 111, 112, 117, 133, 136, 137, 144, 150, 154, 155, 161, 169, 174, 177, 179, 185, 189, 197, 200, 203, 214, 216, 226, 233, 245, 247, 253, 258, 271, 275, 287, 288, 297, 342, 351, 364, 370, 393, 403, 410, 413, 422, 431, 438, 446, 457, 458, 464, 498, 504, 504, 510, 514, 517, 539, 586, 587, 607, 607, 694, 698, 704, 716, 790, 793, 830, 833, 852, 855, 856, 858, 916, 919, 926, 926, 952, 954, 1359, 1360, 1478, 1478, 1611, 1613, 1624, 1626, 1637, 1639, 1667, 1671, 1689, 1697, 1706, 1733, 3269, 3270, 3296, 3310, 3465, 3466, 3476, 3481, 3613, 3615, 3623, 3627, 3658, 3659, 3662, 3668], "q = (1, 0, 1/2)": [-57, -57, 28, 28, 64, 64, 83, 83, 91, 91, 98, 98, 110, 110, 130, 130, 134, 134, 143, 143, 159, 159, 170, 170, 180, 180, 187, 187, 192, 192, 217, 217, 219, 219, 236, 236, 247, 247, 275, 275, 280, 280, 295, 295, 351, 351, 369, 369, 401, 401, 406, 406, 423, 423, 449, 449, 463, 463, 473, 473, 498, 498, 518, 518, 532, 532, 582, 582, 607, 607, 696, 696, 711, 711, 797, 797, 841, 841, 850, 850, 855, 855, 910, 910, 930, 930, 956, 956, 1361, 1361, 1478, 1478, 1610, 1610, 1623, 1623, 1651, 1651, 1661, 1661, 1688, 1688, 1710, 1710, 3270, 3270, 3306, 3306, 3472, 3472, 3474, 3474, 3613, 3613, 3625, 3625, 3661, 3661, 3669, 3669], "q = (0, 0, 1/2)": [-52, -52, 11, 11, 66, 66, 82, 82, 88, 88, 97, 97, 117, 117, 136, 136, 147, 147, 157, 157, 159, 159, 167, 167, 184, 184, 190, 190, 195, 195, 200, 200, 220, 220, 240, 240, 251, 251, 260, 260, 279, 279, 291, 291, 343, 343, 367, 367, 393, 393, 407, 407, 434, 434, 445, 445, 462, 462, 478, 478, 496, 496, 517, 517, 544, 544, 596, 596, 607, 607, 696, 696, 710, 710, 789, 789, 835, 835, 851, 851, 855, 855, 911, 911, 930, 930, 953, 953, 1360, 1360, 1478, 1478, 1609, 1609, 1626, 1626, 1648, 1648, 1660, 1660, 1685, 1685, 1719, 1719, 3270, 3270, 3294, 3294, 3469, 3469, 3484, 3484, 3612, 3612, 3626, 3626, 3660, 3660, 3661, 3661], "q = (1/2, 1/2, 1/2)": [-50, -47, 26, 45, 49, 63, 70, 80, 84, 102, 104, 109, 110, 113, 113, 137, 143, 144, 147, 154, 163, 163, 167, 168, 170, 178, 188, 192, 195, 198, 203, 210, 214, 222, 228, 241, 249, 263, 264, 265, 273, 284, 293, 301, 340, 343, 357, 381, 398, 405, 409, 414, 415, 420, 437, 453, 454, 470, 479, 480, 495, 506, 511, 519, 535, 549, 562, 606, 607, 615, 693, 698, 710, 713, 788, 800, 832, 845, 845, 853, 854, 865, 911, 917, 929, 932, 944, 960, 1359, 1363, 1478, 1479, 1609, 1614, 1619, 1626, 1641, 1645, 1653, 1674, 1684, 1687, 1696, 1732, 3267, 3272, 3295, 3306, 3470, 3472, 3475, 3487, 3612, 3612, 3620, 3633, 3658, 3660, 3661, 3672]}, "dispersion_cm-1": {"(ζ, 0, 0)": {"ζ = 0": [-75, -52, 0, 0, 0, 33, 57, 60, 99, 107, 108, 116, 122, 128, 131, 132, 141, "…", 3627, 3658, 3660, 3662, 3664], "ζ = 1/2*": [-59, -56, -8, 37, 52, 59, 63, 72, 87, 89, 95, 104, 116, 123, 129, "…", 3625, 3657, 3660, 3664, 3665], "ζ = 1": [-79, -50, 39, 56, 57, 64, 72, 72, 96, 103, 103, 108, 109, 113, 132, "…", 3628, 3658, 3662, 3665, 3668]}, "(0, ζ, 0)": {"ζ = 0": [-75, -58, 0, 0, 0, 33, 57, 58, 98, 107, 108, 119, 122, 131, 132, 133, 135, "…", 3632, 3657, 3658, 3660, 3672], "ζ = 1/2*": [-78, -53, 15, 35, 42, 52, 58, 87, 95, 99, 100, 116, 117, 124, 129, "…", 3630, 3657, 3660, 3663, 3669], "ζ = 1": [-79, -50, 39, 56, 57, 64, 72, 72, 96, 103, 103, 108, 109, 113, 132, "…", 3628, 3658, 3662, 3665, 3668]}, "(0, 0, ζ)": {"ζ = 0": [-75, -37, 0, 0, 0, 33, 57, 58, 100, 107, 108, 116, 122, 128, 131, 132, 140, "…", 3627, 3658, 3658, 3660, 3662], "ζ = 1/4*": [-52, -43, 16, 20, 44, 58, 63, 65, 79, 94, 96, 103, 123, 127, 140, "…", 3627, 3659, 3659, 3660, 3662], "ζ = 1/2": [-52, -52, 11, 11, 66, 66, 82, 82, 88, 88, 97, 97, 117, 117, 136, 136, 147, 147, 157, 157, 159, 159, 167, 167, 184, 184, 190, 190, 195, 195, "…", 3484, 3484, 3612, 3612, 3626, 3626, 3660, 3660, 3661, 3661]}}, "density_of_states": {"bin_width_cm-1": 200, "percent_of_modes": [23, 17, 15, 7, 10, 0, 2, 2, 10, 0, 0, 0, 0, 0, 0, 0, 3, 3, 7], "percent_imaginary": 1.7}, "mean_frequency_cm-1": null, "zero_point_energy_meV_per_atom": null, "vibrational_entropy_J_per_K_mol_atoms": null, "isochoric_heat_capacity_J_per_K_mol_atoms": null}, "ground_state": {"method": "r²SCAN+rVV10", "program": "our DFT code", "energy_above_hull_meV_per_atom": 43, "magnetic_order_without_4f_moments": "none"}, "notes_on_the_results": {"notes": ["There are imaginary modes at 6 of the 6 wavevectors that were calculated. The lowest calculated mode is 79i cm⁻¹ at the zone-boundary point q = (1, 0, 0) ≡ (0, 1, 0). It has 89% of its kinetic energy on O. O moves furthest. So the crystal would distort at 0 K, unless zero-point motion prevents it. Heat can make such a structure stable, which harmonic phonons can't show.", "The sums over the modes don't count as values, since they need every mode to be real. With every imaginary mode, which is 1.7% of all, taken as a real one of the same size, the sums over the zone give a mean frequency of 968 cm⁻¹, a zero-point energy of 180.0 meV per atom, and at 298 K an entropy of 15.5 and a heat capacity of 13.4 J/(K·mol of atoms). The lowest gap in the spectrum runs from 301 to 334 cm⁻¹.", "The remaining notes are on the crystal's structure and ground state.", "The crystal's relaxation moved far from the starting structure."]}, "run_times": {"this_property": ["Our DFT code, r²SCAN+rVV10 single point, 283 runs: from 7 s (40 atoms, 32 k-points) to 26 s (80 atoms, 16 k-points) on 16 vCPUs (AMD EPYC), summing to 86 min.", "Our DFT code, r²SCAN DFPT permittivity and Born charges with their ground state (40 atoms, 3×3×3 k-mesh): 2.1 min on 16 vCPUs (AMD EPYC).", "phonopy, phonon spectrum and thermal properties from given force constants (40 atoms): 21 s on 4 vCPUs (AMD EPYC).", "phonopy, phonon density of states from given force constants (40 atoms): 7 s on 4 vCPUs (AMD EPYC).", "phonopy, phonon dispersion from given force constants (40 atoms): 2 s on 4 vCPUs (AMD EPYC).", "Together these used 23 vCPU-hours."]}}